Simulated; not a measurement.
{"formula": "MnCu4Au5", "space_group": "P4/mmm", "property": "magnetocrystalline anisotropy and orbital moments", "method": {"name": "r²SCAN with spin–orbit coupling, in the projected form, by second variation, summed by tetrahedra", "program": "dft", "known_error": "On 20 ferromagnetic metals in our tests, given their measured structures and orders, it had the measured easy direction for 16 and the anisotropy constant within a factor of two for 10, but another order can reverse its sign. r²SCAN has no unique form for spins that can tilt. On 60 random magnets with small cells, in the DFT code but with smearing, older PAW data and coarser k-meshes, the spin–orbit part in its multicollinear form, which we trust less, differed from the projected form's by a median of 21%, and had the other sign for 6. In the projected form, second variation came within 10% of self-consistent runs for 56 of the 58 of those that had both."}, "notes": ["With so heavy an element, second variation can be a third off a self-consistent result.", "The anisotropy is for 0 K, and includes the dipolar energy. We haven't tested the orbital moments against measurements.", "An element's sites are numbered as they come in the structure.", "The remaining notes are on the crystal's structure and ground state.", "r²SCAN can give a metal moments that are too large, or that the real one lacks, and can choose the wrong order."], "caution": "The crystal's structure or ground state is in some doubt; see the notes after the results.", "values": {"anisotropy_constant_MJ_per_m3": -0.76, "anisotropy_energy_meV_per_magnetic_atom": -0.71, "easy_plane_at_right_angles_to": "c", "direction_is_clear_of_the_k_point_error": true, "field_that_turns_it_out_of_the_plane_T": 5.9, "spin_magnetisation_T": 0.33, "orbital_moments_μB": {"spins along c": {"Mn": 0.002, "Au2": 0.022}, "spins along a": {"Mn": -0.006, "Au2": 0.023}}}, "structure": {"cell": {"a": 3.172, "c": 14.81}, "sites": [["Mn", "1a", 0, 0, 0], ["Cu", "2g", 0, 0, 0.2073], ["Cu", "2g", 0, 0, 0.4022], ["Au", "1d", 0.5, 0.5, 0.5], ["Au", "2h", 0.5, 0.5, 0.1075], ["Au", "2h", 0.5, 0.5, 0.3047]], "relaxed_in": "r²SCAN", "starting_structure": "a calculated one from the Alexandria database"}, "ground_state": {"method": "r²SCAN", "program": "dft", "energy_above_hull_meV_per_atom": 17, "magnetic_order": "ferromagnetic"}, "notes_on_the_results": {"notes": ["Spin–orbit coupling is added to the collinear state by second variation. In r²SCAN the spin moments within atomic spheres are Mn 4.16, Au2 0.05 μB.", "The spins lie in the plane at right angles to c. Along c they cost 0.71 meV per magnetic atom more, so K = −0.76 MJ/m³, to within about 0.10 from the k-points and how they are summed.", "In meV per magnetic atom, the energy along a less that along c is made of −0.65 from spin–orbit coupling in second variation with smearing, +0.10 from removing the smearing and −0.16 from the dipolar fields between the atoms (without a sample's shape). Half the change in each element's spin–orbit energy is Mn +0.12, Cu −0.05, Au −0.95. That splits what two elements cause together equally between them, and would add up to the first part if second order were exact. Here the shares add up to −0.88, which is far from it, so they are at best a rough guide to which element causes the anisotropy.", "Orbital moments are means over a site's atoms, projected on orthogonalised (Löwdin) atomic orbitals, in second variation, and positive where parallel to the atom's spin.", "As a magnet it has no easy axis, and so no magnetic hardness.", "The dipolar part is summed over the spin density of the run without spin–orbit coupling. It leaves out each atom's field on itself, taking an atom to be all the points that lie nearest to it.", "In its projected form, r²SCAN sees the spin density only along the direction that is being tested, so a tilt of the spins away from that direction has no exchange field.", "The finest k-mesh has 7,776 points. The directions' energies are summed on it by tetrahedra, which have no smearing but converge more slowly with the k-mesh. The density, the spin and orbital moments and the elements' shares have a Gaussian smearing of 0.1 eV. The PAW data and the cutoff, of 528 eV, are the defaults of the DFT code.", "The remaining notes are on the crystal's structure and ground state.", "The crystal's relaxation moved far from the starting structure."]}, "run_times": {"this_property": ["r²SCAN single point (10 atoms, 288 k-points, spin-polarised): 32 s on 4 vCPUs (Intel Xeon).", "NumPy and SciPy, dipolar sum over the spin density: 6 s on 4 vCPUs (Intel Xeon).", "r²SCAN single point with force-theorem magnetic anisotropy, continued from the converged state, 2 runs (10 atoms, 288 k-points, spin-polarised): 4.4 min (2,304-point k-mesh for the non-self-consistent bands) and 9.1 min (7,776-point k-mesh for the non-self-consistent bands) on 4 vCPUs (Intel Xeon).", "Together these used 56 vCPU-minutes."]}}